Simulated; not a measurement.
{"material": "amorphous Sn₀.₇La₀.₃O₁.₈₅ on 4H-SiC", "family": "amorphous insulators on GaN and silicon carbide", "design": {"channel": "4H-SiC", "host": "Sn", "guest": "La", "share": 0.3, "nitrogen": 0}, "what": "one cell of amorphous Sn₀.₇La₀.₃O₁.₈₅", "formula": "La12Sn28O74", "method": "Quenched from the melt with the learned potential PET-MAD, which also gave the vibrations, and relaxed with its cell in r²SCAN (our DFT code). The gap with vibrations is from one snapshot, so its difference from the gap at rest is noisy. A gap is at Γ. It passes over one filled level for every 20 anions, and up to as many empty ones that are spread over fewer than ten atoms. The optical permittivity is from r²SCAN in VASP.", "check_against_measurements": {"summary": "Barriers for holes were compared with 18 photoemission values from three groups, mostly of simple oxides on GaN. A change of insulator within one group's values was 0.63 eV off, against 1.03 eV for predicting no change, but among the metal oxides alone it was hardly better than predicting no change. Barriers for electrons failed the same check (1.6 eV off, no better than no change), and oxynitrides, the interface's own dipole and the other properties are unchecked.", "properties": {"barrier for holes": {"bar": "missed, with an error in a change of 0.63 eV, where 0.5 was allowed and predicting no change gives 1.03", "least_change_taken_as_resolved": "0.65 eV"}}, "failed": {"barrier for electrons": "an error in a change of 1.63 eV, against a bar of 0.50 and 1.60 for predicting no change"}}, "known_limit": "Against 12 measured cases on GaN and SiC, ten of this method's conduction edges were within about 0.8 eV, as often high as low. MgO's was about 3 eV too low, and that of an oxide of Al and Ti 1.5 eV too high. So a change in the barrier for electrons between insulators was no better than predicting none.", "caveats": ["By our own rule, a cell is partly crystallised if its cations' strongest Bragg peak is over half a perfect crystal's. Glassy ones have 0.15 to 0.4 of it, and some lie between.", "The hybrid's gaps of these glasses can miss those of real films by about 2 eV either way. Silica's is 9.9 eV against a measured 8.9 (Afanas'ev and Stesmans, 2000), and MgO's barriers on GaN are 2.3 eV for holes and 0.1 for electrons, against a measured 1.2 and 2.8 (Supardan and colleagues, 2019)."], "quench_ps": 14.1, "partly_crystallised": false, "density_g_cm3": 6.307, "optical_permittivity_zz": 3.987, "gap_ev": {"r2scan": 2.389, "hse06": 3.375, "dielectric_dependent_pbe0": 4.117, "dielectric_dependent_pbe0_with_vibrations": 3.913}, "cations": {"La": {"anions_around": 7.833, "median_bond_angstrom": 2.554}, "Sn": {"anions_around": 5.536, "median_bond_angstrom": 2.056}}, "largest_force_left_ev_angstrom": 0.052, "structure_from_learned_potential": {"lattice_angstrom": [[11.758, 0.0, 0.0], [0.0, 11.758, 0.0], [0.0, 0.0, 11.758]], "sites_fractional": [["O", 0.1295, 0.5702, 0.013], ["O", 0.7237, 0.4744, 0.8183], ["O", 0.2687, 0.7758, 0.9507], ["Sn", 0.0083, 0.341, 0.5454], ["O", 0.8139, 0.1093, 0.32], ["Sn", 0.2496, 0.4484, 0.9506], ["Sn", 0.5911, 0.5203, 0.7161], ["O", 0.9516, 0.6402, 0.4301], ["Sn", 0.0342, 0.0633, 0.6425], ["O", 0.2192, 0.4795, 0.2578], ["O", 0.1965, 0.3328, 0.0696], ["O", 0.5161, 0.5451, 0.8741], ["O", 0.3679, 0.3203, 0.6671], ["O", 0.0848, 0.0797, 0.4768], ["O", 0.1488, 0.3714, 0.6353], ["Sn", 0.5464, 0.5183, 0.0484], ["La", 0.8655, 0.7356, 0.2666], ["Sn", 0.0261, 0.7728, 0.5434], ["O", 0.2184, 0.0703, 0.0187], ["Sn", 0.6761, 0.3287, 0.9199], ["O", 0.6028, 0.2344, 0.7973], ["La", 0.817, 0.3469, 0.2742], ["La", 0.3833, 0.9089, 0.0693], ["Sn", 0.2287, 0.2702, 0.7521], ["O", 0.7923, 0.9307, 0.9951], ["O", 0.5424, 0.3279, 0.0294], ["O", 0.7593, 0.7366, 0.8669], ["O", 0.9165, 0.4618, 0.6215], ["Sn", 0.1315, 0.6096, 0.3682], ["O", 0.3015, 0.6507, 0.408], ["O", 0.2477, 0.301, 0.4147], ["O", 0.6603, 0.9582, 0.4411], ["La", 0.0536, 0.5714, 0.7685], ["O", 0.7658, 0.9033, 0.2176], ["O", 0.294, 0.7518, 0.1851], ["O", 0.6161, 0.3254, 0.2721], ["Sn", 0.1658, 0.7258, 0.0792], ["O", 0.5603, 0.0787, 0.2872], ["La", 0.7848, 0.1368, 0.7322], ["O", 0.6816, 0.7462, 0.3635], ["O", 0.9809, 0.2794, 0.3895], ["La", 0.2946, 0.4762, 0.5512], ["O", 0.0953, 0.8793, 0.0628], ["O", 0.3296, 0.2875, 0.8959], ["O", 0.9285, 0.4778, 0.9494], ["Sn", 0.6584, 0.1249, 0.4326], ["Sn", 0.9367, 0.0242, 0.4086], ["La", 0.1549, 0.9249, 0.8505], ["La", 0.5245, 0.6594, 0.4404], ["O", 0.1706, 0.1138, 0.7426], ["O", 0.1698, 0.1735, 0.2343], ["O", 0.3045, 0.9336, 0.4754], ["Sn", 0.9824, 0.5322, 0.1101], ["O", 0.1225, 0.7837, 0.3917], ["Sn", 0.4001, 0.9311, 0.6131], ["Sn", 0.6531, 0.8229, 0.9881], ["O", 0.9719, 0.1025, 0.079], ["O", 0.1286, 0.6415, 0.5985], ["O", 0.2607, 0.9699, 0.2472], ["O", 0.9829, 0.9687, 0.2532], ["O", 0.5057, 0.8351, 0.9122], ["O", 0.7139, 0.4525, 0.0413], ["O", 0.0787, 0.8974, 0.6468], ["O", 0.4504, 0.5814, 0.6386], ["Sn", 0.8277, 0.5761, 0.536], ["La", 0.9959, 0.2716, 0.974], ["O", 0.4479, 0.1088, 0.0694], ["O", 0.7233, 0.1748, 0.1117], ["O", 0.1209, 0.3664, 0.8526], ["O", 0.8906, 0.7093, 0.6358], ["O", 0.0048, 0.366, 0.1667], ["Sn", 0.8792, 0.87, 0.8525], ["O", 0.6328, 0.1066, 0.6075], ["La", 0.3144, 0.1271, 0.3923], ["O", 0.9666, 0.0204, 0.8116], ["Sn", 0.3125, 0.2113, 0.0545], ["O", 0.6514, 0.6607, 0.0456], ["O", 0.4487, 0.4588, 0.4091], ["Sn", 0.1252, 0.3303, 0.2959], ["O", 0.0674, 0.6533, 0.2113], ["O", 0.3124, 0.8752, 0.742], ["O", 0.0923, 0.4586, 0.4301], ["O", 0.5894, 0.3815, 0.6156], ["O", 0.0146, 0.7693, 0.8484], ["Sn", 0.5091, 0.2217, 0.65], ["O", 0.3719, 0.4986, 0.0606], ["O", 0.9677, 0.2234, 0.6622], ["Sn", 0.5978, 0.375, 0.4399], ["O", 0.7554, 0.9369, 0.7587], ["Sn", 0.5594, 0.2054, 0.1625], ["O", 0.6786, 0.627, 0.6104], ["O", 0.3932, 0.2782, 0.2051], ["O", 0.2539, 0.5482, 0.8114], ["O", 0.819, 0.2472, 0.8999], ["O", 0.9046, 0.859, 0.4488], ["Sn", 0.7878, 0.5865, 0.953], ["Sn", 0.8285, 0.0413, 0.1473], ["Sn", 0.3843, 0.4488, 0.2416], ["La", 0.7281, 0.8496, 0.5903], ["O", 0.392, 0.0971, 0.6225], ["La", 0.3919, 0.703, 0.8043], ["O", 0.8647, 0.5305, 0.2337], ["O", 0.7381, 0.2726, 0.4598], ["O", 0.5662, 0.8811, 0.1262], ["O", 0.8941, 0.6745, 0.0587], ["O", 0.4607, 0.8247, 0.337], ["O", 0.8698, 0.0415, 0.5686], ["Sn", 0.1145, 0.0247, 0.1584], ["Sn", 0.611, 0.8935, 0.2915], ["O", 0.5189, 0.8156, 0.6013], ["O", 0.7186, 0.5006, 0.4217], ["Sn", 0.288, 0.8231, 0.3445], ["O", 0.5068, 0.2259, 0.4658], ["O", 0.519, 0.5455, 0.2151]]}, "structure_after_r2scan": {"lattice_angstrom": [[11.883, -0.101, -0.147], [-0.101, 11.714, -0.093], [-0.147, -0.093, 11.683]], "sites_fractional": [["O", 0.1276, 0.5697, 0.0096], ["O", 0.7216, 0.4741, 0.819], ["O", 0.2649, 0.7792, 0.9513], ["Sn", 0.0071, 0.3397, 0.547], ["O", 0.8152, 0.11, 0.3199], ["Sn", 0.2473, 0.4475, 0.9529], ["Sn", 0.5916, 0.5244, 0.7167], ["O", 0.9523, 0.6371, 0.4308], ["Sn", 0.0294, 0.0648, 0.6461], ["O", 0.2217, 0.4806, 0.2573], ["O", 0.1959, 0.3306, 0.0696], ["O", 0.5183, 0.5477, 0.8755], ["O", 0.3692, 0.3218, 0.6682], ["O", 0.0779, 0.0832, 0.4816], ["O", 0.1518, 0.3651, 0.6308], ["Sn", 0.5486, 0.5173, 0.0498], ["La", 0.8616, 0.7307, 0.2665], ["Sn", 0.0272, 0.7705, 0.5443], ["O", 0.2141, 0.0688, 0.0192], ["Sn", 0.6765, 0.3277, 0.9219], ["O", 0.602, 0.2326, 0.7979], ["La", 0.8163, 0.345, 0.2712], ["La", 0.3855, 0.9047, 0.0766], ["Sn", 0.2319, 0.2707, 0.7512], ["O", 0.7942, 0.9294, 0.998], ["O", 0.5437, 0.327, 0.0289], ["O", 0.7597, 0.7353, 0.8671], ["O", 0.919, 0.4621, 0.6211], ["Sn", 0.1351, 0.6111, 0.3642], ["O", 0.3039, 0.6537, 0.4087], ["O", 0.2508, 0.3047, 0.4131], ["O", 0.6649, 0.9585, 0.4394], ["La", 0.0536, 0.5733, 0.7719], ["O", 0.7666, 0.9016, 0.2196], ["O", 0.2844, 0.7507, 0.1847], ["O", 0.616, 0.3246, 0.2713], ["Sn", 0.1568, 0.7296, 0.0744], ["O", 0.5614, 0.0776, 0.2849], ["La", 0.7823, 0.1357, 0.7317], ["O", 0.6789, 0.7453, 0.3629], ["O", 0.9817, 0.283, 0.3878], ["La", 0.2953, 0.4748, 0.5499], ["O", 0.0874, 0.8813, 0.0592], ["O", 0.3293, 0.2882, 0.8982], ["O", 0.9251, 0.4763, 0.9469], ["Sn", 0.6573, 0.1249, 0.4322], ["Sn", 0.9336, 0.0213, 0.4085], ["La", 0.1575, 0.9265, 0.8473], ["La", 0.5217, 0.662, 0.4379], ["O", 0.1694, 0.115, 0.7434], ["O", 0.1678, 0.1739, 0.2376], ["O", 0.3127, 0.9367, 0.4749], ["Sn", 0.9826, 0.5298, 0.1079], ["O", 0.1261, 0.7829, 0.3963], ["Sn", 0.4053, 0.9333, 0.617], ["Sn", 0.6542, 0.821, 0.9855], ["O", 0.969, 0.1067, 0.0832], ["O", 0.1299, 0.6469, 0.6086], ["O", 0.2575, 0.9708, 0.2478], ["O", 0.9818, 0.9678, 0.2526], ["O", 0.5058, 0.831, 0.9114], ["O", 0.7144, 0.4536, 0.0433], ["O", 0.0761, 0.9, 0.6479], ["O", 0.4516, 0.584, 0.6401], ["Sn", 0.8286, 0.5754, 0.5362], ["La", 0.9973, 0.2675, 0.9683], ["O", 0.4439, 0.1065, 0.0668], ["O", 0.7199, 0.171, 0.1115], ["O", 0.122, 0.3641, 0.8498], ["O", 0.8916, 0.7094, 0.6367], ["O", 0.0063, 0.3658, 0.1648], ["Sn", 0.881, 0.8708, 0.8574], ["O", 0.6298, 0.1077, 0.6061], ["La", 0.3145, 0.1301, 0.3915], ["O", 0.9677, 0.0224, 0.816], ["Sn", 0.3104, 0.2098, 0.0532], ["O", 0.655, 0.6615, 0.0487], ["O", 0.4514, 0.4592, 0.4084], ["Sn", 0.1251, 0.3322, 0.2957], ["O", 0.0667, 0.6532, 0.2095], ["O", 0.3149, 0.8738, 0.7399], ["O", 0.0989, 0.4625, 0.4316], ["O", 0.5883, 0.3838, 0.6154], ["O", 0.0141, 0.7705, 0.851], ["Sn", 0.5091, 0.2246, 0.6492], ["O", 0.374, 0.498, 0.0608], ["O", 0.9638, 0.2252, 0.6655], ["Sn", 0.5993, 0.3751, 0.439], ["O", 0.7573, 0.9357, 0.7611], ["Sn", 0.5586, 0.2032, 0.1599], ["O", 0.6794, 0.6255, 0.6081], ["O", 0.394, 0.2787, 0.2027], ["O", 0.2548, 0.5458, 0.8138], ["O", 0.8164, 0.2463, 0.9024], ["O", 0.9063, 0.8552, 0.4471], ["Sn", 0.7874, 0.586, 0.9536], ["Sn", 0.8278, 0.0407, 0.1485], ["Sn", 0.3844, 0.4498, 0.2394], ["La", 0.7313, 0.848, 0.5888], ["O", 0.3929, 0.0983, 0.6339], ["La", 0.3877, 0.701, 0.805], ["O", 0.8659, 0.5267, 0.2291], ["O", 0.7374, 0.2726, 0.4615], ["O", 0.5704, 0.884, 0.1213], ["O", 0.8973, 0.6745, 0.0584], ["O", 0.4592, 0.8266, 0.3242], ["O", 0.8668, 0.0374, 0.5697], ["Sn", 0.1109, 0.0254, 0.1587], ["Sn", 0.6129, 0.8919, 0.289], ["O", 0.5221, 0.8204, 0.5974], ["O", 0.7235, 0.4969, 0.4191], ["Sn", 0.2882, 0.8249, 0.3445], ["O", 0.5061, 0.2249, 0.4646], ["O", 0.5206, 0.5473, 0.2164]]}, "run_times": ["r²SCAN and HSE06 on the channel's crystal in our DFT code (8 atoms): 8 s on 16 vCPUs (Intel Xeon).", "melt, quench and vibrations of the glass with PET-MAD, 6 runs (114 atoms): 973 to 2,774 s each on 4 vCPUs (AMD EPYC, Intel Xeon).", "r²SCAN relaxation of the glass in our DFT code, 6 runs (114 atoms): 178 to 932 s each on 16 vCPUs (AMD EPYC, Intel Xeon).", "levels of the glass in our DFT code, once with HSE06 and twice with dielectric-dependent PBE0, 6 runs (114 atoms): 423 to 770 s each on 16 vCPUs (AMD EPYC, Intel Xeon).", "melt and quench of the insulator on the channel with PET-MAD, 10 runs (277 atoms): 722 to 1,480 s each on 16 vCPUs (AMD EPYC, Intel Xeon).", "r²SCAN relaxation of the stack in our DFT code, 10 runs (373 atoms): 192 to 1,223 s each on 16 vCPUs (AMD EPYC, Intel Xeon)."]}